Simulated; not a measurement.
{"material": "VSb₂ on 6H-SiC(000-1)", "family": "contacts to silicon carbide", "design": {"semiconductor": "6H-SiC", "face": "(000-1)", "contact": "VSb2"}, "name": "VSb₂ on 6H-SiC(000-1)", "semiconductor": "6H-SiC", "semiconductor_face": "(000-1)", "contact": "VSb2", "contact_structure": "relaxed from COD 8100157", "contact_space_group": "I4/mcm", "spin": "none, so any magnetic order is left out", "terminating_element": null, "segregated_element": null, "method": "Periodic cells of alternating semiconductor and contact, each with two interfaces and its own orientation of the contact, which takes the strain. The learned potential PET-MAD chose each cell's endings and arrangement. Our DFT code then relaxed all but the semiconductor's middle in r²SCAN (PAW, 480 eV). A barrier joins r²SCAN's Fermi level to the bulk's HSE06 band edges through the electrostatic potential in that middle, with spin–orbit coupling in the valence edge. It is the named face's, and the interface energy is the mean of that face's and the opposite one's. The interface energy is against the bulk semiconductor and the strained contact, whose strain energy is the learned potential's, at the chemical potentials given, which are in the middle of any range that is left free, and against the pure element for any added atoms. That with no reservoir has each cell at the potentials that favour it least, of those that the two crystals allow. A relaxation has settled once its forces are under 0.12 eV/Å and the next step promises under 0.03 eV, or once they are under 0.35 eV/Å and two steps have gained under 0.03 eV.", "check_against_measurements": {"summary": "This method failed its comparison with measurements on such contacts. Against 8 published barriers of cleanly laid or reacted contacts on bare 6H-SiC, it was 0.39 eV off (root mean square), and 0.18 eV too high on average. Seven more, on oxygen-covered 3C-SiC, were 0.71 eV too low. Over all 15, the difference between two contacts was 0.51 eV off, which is worse than the 0.41 eV of predicting none, and had the right sign in only 12 of 23 pairs that differ by 0.2 eV or more. Most compounds, and interface energies, are unchecked. The calculated gaps are 0.11 to 0.14 eV under the measured ones in Hara's thesis (Kyoto University). So these values are this method's, and aren't known to be a real contact's.", "properties": {}}, "notes": ["on this polar face the barrier is rough, as the potential's slope in the semiconductor's middle is followed in a straight line to the face", "every interface is clean and at 0 K; the search lets the outer 3 to 4 Å of each crystal mix, which for a reactive metal can take up most or all of the contact, as that may be only 11 Å thick", "the search is short and can miss the lowest arrangement, and the barriers have no image lowering or band bending", "the k-mesh is shifted to leave out the zone's centre, so states at a band's very edge aren't sampled; a negative barrier means that the Fermi level lies in the band, and its size is rough", "VASP supplied the band edges' small steps from the k-mesh to the true extrema, and the spin–orbit shift", "the search could add or remove outer atoms, so the element that meets the contact needn't be the one that usually ends this face"], "electron_barrier_eV": 0.93, "hole_barrier_eV": 1.98, "hse06_band_gap_eV": 2.91, "interface_energy_J_per_m2": 1.51, "interface_energy_with_no_reservoir_J_per_m2": 1.87, "values_are": "means over the cells", "cells_without_a_result": 0, "barrier_standard_error_eV": 0.19, "barrier_standard_error_is": "from the 0.27 eV by which such a contact's cells usually scatter", "chemical_potentials_against_the_elements_eV": {"Si": -0.36, "C": -0.36, "V": -0.09, "Sb": -0.04}, "cells": [{"contact_face": "(110)", "contact_strains_percent": [-0.6, -4.4], "area_angstrom2": 24.6, "formula": "C24Sb14Si27V7", "electron_barrier_eV": 0.98, "hole_barrier_eV": 1.93, "interface_energy_J_per_m2": 1.21, "rough_electron_barrier_at_the_opposite_face_eV": 0.49, "k_mesh": [6, 6, 1], "largest_force_eV_per_angstrom": 0.042, "relaxation_settled": true, "thickest_mixed_layer_angstrom": 0.0, "contact_atoms": 21, "contact_atoms_over_3.6_angstrom_from_the_semiconductors": 14, "structure_from_the_learned_potential": {"lattice_angstrom": [[4.615, 2.664, 0.0], [-4.615, 2.664, 0.0], [-0.707, -1.45, 40.061]], "species": ["Sb", "Sb", "Sb", "Sb", "Sb", "Sb", "Si", "Si", "Si", "C", "C", "C", "Si", "Si", "Si", "C", "C", "C", "Si", "Si", "Si", "C", "C", "C", "Si", "Si", "Si", "C", "C", "C", "Si", "Si", "Si", "C", "C", "C", "Si", "Si", "Si", "C", "C", "C", "Si", "Si", "Si", "C", "C", "C", "Si", "Si", "Si", "C", "C", "C", "Si", "Si", "Si", "V", "V", "V", "Sb", "Sb", "Sb", "Sb", "V", "V", "Sb", "Sb", "Sb", "Sb", "V", "V"], "cartesian_positions_angstrom": [[0.704, 3.215, -18.024], [-0.846, 0.57, -16.712], [-2.366, 3.194, -16.715], [1.538, 4.442, -13.017], [0.002, 1.775, -13.014], [-1.537, 4.44, -12.993], [1.537, 4.444, -10.388], [-0.0, 1.78, -10.387], [-1.538, 4.444, -10.38], [-1.54, 0.893, -9.768], [-3.077, 3.555, -9.767], [0.001, 3.554, -9.766], [3.076, 3.556, -7.864], [-3.077, 3.555, -7.863], [0.0, 3.556, -7.863], [1.538, 2.667, -7.253], [-0.0, 5.332, -7.252], [-1.538, 2.667, -7.252], [-1.538, 2.665, -5.348], [0.002, 0.001, -5.347], [1.539, 2.666, -5.348], [1.539, 0.89, -4.724], [-1.537, 0.889, -4.724], [0.0, 3.553, -4.724], [1.538, 0.888, -2.831], [-1.538, 0.888, -2.831], [0.0, 3.553, -2.831], [0.0, 1.776, -2.204], [1.538, 4.441, -2.204], [-1.538, 4.441, -2.204], [0.0, 1.776, -0.317], [1.538, 4.441, -0.317], [-1.538, 4.441, -0.317], [-1.538, 2.664, 0.307], [0.0, 0.0, 0.307], [1.538, 2.664, 0.307], [-1.538, 2.664, 2.2], [0.0, 0.0, 2.2], [1.538, 2.664, 2.2], [0.0, 1.776, 2.831], [1.538, 4.441, 2.831], [-1.538, 4.441, 2.831], [0.001, 1.775, 4.721], [1.539, 4.44, 4.716], [-1.538, 4.44, 4.715], [1.543, 0.885, 5.35], [-1.542, 0.885, 5.35], [0.0, 3.555, 5.35], [3.07, 3.546, 7.236], [-0.0, 3.555, 7.235], [-3.072, 3.546, 7.235], [-1.533, 2.657, 7.855], [1.532, 2.657, 7.858], [-0.002, 0.003, 7.857], [-1.229, 2.49, 9.718], [0.006, 0.348, 9.72], [1.234, 2.488, 9.723], [-0.018, 4.275, 11.588], [-2.451, 3.161, 11.592], [2.44, 3.174, 11.604], [0.002, 1.766, 12.498], [3.071, 1.773, 13.908], [1.543, 4.416, 13.906], [0.001, 1.765, 15.419], [-0.002, 4.427, 16.241], [-2.31, 3.094, 16.241], [2.31, 3.096, 17.187], [-0.723, 3.016, 18.607], [0.727, 0.505, 18.607], [2.307, 3.093, 20.151], [-2.314, 3.09, 20.919], [-0.004, 4.426, 20.918]]}, "structure_relaxed_in_r2scan": {"lattice_angstrom": [[4.615, 2.664, 0.0], [-4.615, 2.664, 0.0], [-0.676, -1.443, 40.113]], "species": ["Sb", "Sb", "Sb", "Sb", "Sb", "Sb", "Si", "Si", "Si", "C", "C", "C", "Si", "Si", "Si", "C", "C", "C", "Si", "Si", "Si", "C", "C", "C", "Si", "Si", "Si", "C", "C", "C", "Si", "Si", "Si", "C", "C", "C", "Si", "Si", "Si", "C", "C", "C", "Si", "Si", "Si", "C", "C", "C", "Si", "Si", "Si", "C", "C", "C", "Si", "Si", "Si", "V", "V", "V", "Sb", "Sb", "Sb", "Sb", "V", "V", "Sb", "Sb", "Sb", "Sb", "V", "V"], "cartesian_positions_angstrom": [[0.687, 3.216, -18.0], [-0.867, 0.568, -16.788], [-2.376, 3.195, -16.787], [1.54, 4.446, -13.018], [0.004, 1.781, -13.016], [-1.535, 4.446, -13.006], [1.54, 4.442, -10.385], [0.002, 1.778, -10.384], [-1.536, 4.442, -10.382], [-1.537, 0.89, -9.76], [-3.076, 3.554, -9.76], [0.003, 3.554, -9.761], [3.078, 3.554, -7.866], [-3.076, 3.554, -7.866], [0.002, 3.554, -7.866], [1.54, 2.666, -7.246], [0.001, 5.33, -7.246], [-1.537, 2.666, -7.246], [-1.538, 2.665, -5.349], [0.0, 0.0, -5.349], [1.539, 2.665, -5.349], [1.539, 0.889, -4.721], [-1.538, 0.889, -4.721], [0.0, 3.553, -4.721], [1.538, 0.888, -2.831], [-1.538, 0.888, -2.831], [0.0, 3.553, -2.831], [0.0, 1.776, -2.204], [1.538, 4.441, -2.204], [-1.538, 4.441, -2.204], [0.0, 1.776, -0.317], [1.538, 4.441, -0.317], [-1.538, 4.441, -0.317], [-1.538, 2.664, 0.307], [0.0, 0.0, 0.307], [1.538, 2.664, 0.307], [-1.538, 2.664, 2.2], [0.0, 0.0, 2.2], [1.538, 2.664, 2.2], [0.0, 1.776, 2.831], [1.538, 4.441, 2.831], [-1.538, 4.441, 2.831], [-0.002, 1.776, 4.724], [1.536, 4.44, 4.718], [-1.541, 4.44, 4.718], [1.54, 0.884, 5.345], [-1.545, 0.885, 5.345], [-0.003, 3.557, 5.345], [3.066, 3.547, 7.236], [-0.006, 3.557, 7.236], [-3.076, 3.546, 7.236], [-1.536, 2.657, 7.856], [1.525, 2.657, 7.847], [-0.005, 0.006, 7.852], [-1.243, 2.485, 9.726], [-0.016, 0.34, 9.722], [1.232, 2.489, 9.713], [-0.0, 4.313, 11.611], [-2.396, 3.147, 11.634], [2.441, 3.172, 11.582], [0.018, 1.768, 12.51], [3.072, 1.808, 13.946], [1.569, 4.395, 13.944], [0.011, 1.77, 15.42], [0.018, 4.435, 16.274], [-2.295, 3.105, 16.253], [2.322, 3.104, 17.202], [-0.708, 3.009, 18.647], [0.732, 0.534, 18.648], [2.319, 3.102, 20.167], [-2.298, 3.101, 20.91], [0.013, 4.438, 20.915]]}}, {"contact_face": "(101)", "contact_strains_percent": [3.2, -1.8], "area_angstrom2": 57.4, "formula": "C56Sb26Si63V16", "electron_barrier_eV": 0.89, "hole_barrier_eV": 2.02, "interface_energy_J_per_m2": 1.81, "rough_electron_barrier_at_the_opposite_face_eV": 1.14, "k_mesh": [6, 4, 1], "largest_force_eV_per_angstrom": 0.115, "relaxation_settled": true, "thickest_mixed_layer_angstrom": 0.0, "contact_atoms": 42, "contact_atoms_over_3.6_angstrom_from_the_semiconductors": 28, "structure_from_the_learned_potential": {"lattice_angstrom": [[4.615, 2.664, 0.0], [-7.692, 7.993, 0.0], [-1.261, 1.687, 37.127]], "species": ["Sb", "Sb", "V", "V", "Sb", "Sb", "V", "V", "Sb", "Sb", "Sb", "Sb", "Si", "Si", "Si", "Si", "Si", "Si", "Si", "C", "C", "C", "C", "C", "C", "C", "Si", "Si", "Si", "Si", "Si", "Si", "Si", "C", "C", "C", "C", "C", "C", "C", "Si", "Si", "Si", "Si", "Si", "Si", "Si", "C", "C", "C", "C", "C", "C", "C", "Si", "Si", "Si", "Si", "Si", "Si", "Si", "C", "C", "C", "C", "C", "C", "C", "Si", "Si", "Si", "Si", "Si", "Si", "Si", "C", "C", "C", "C", "C", "C", "C", "Si", "Si", "Si", "Si", "Si", "Si", "Si", "C", "C", "C", "C", "C", "C", "C", "Si", "Si", "Si", "Si", "Si", "Si", "Si", "C", "C", "C", "C", "C", "C", "C", "Si", "Si", "Si", "Si", "Si", "Si", "Si", "C", "C", "C", "C", "C", "C", "C", "Si", "Si", "Si", "Si", "Si", "Si", "Si", "V", "V", "V", "V", "Sb", "Sb", "Sb", "Sb", "V", "V", "Sb", "Sb", "Sb", "Sb", "V", "V", "Sb", "Sb", "Sb", "Sb", "V", "V", "Sb", "Sb", "Sb", "Sb", "V", "V", "Sb", "Sb"], "cartesian_positions_angstrom": [[-2.769, 4.705, -15.557], [3.438, 2.086, -15.49], [-6.193, 8.132, -15.136], [-0.001, 5.292, -15.128], [-1.585, 8.06, -14.536], [0.003, 2.574, -14.512], [-4.128, 4.358, -13.199], [2.291, 1.742, -13.069], [2.013, 4.552, -13.025], [-3.894, 7.258, -12.945], [-1.422, 5.092, -12.791], [-7.268, 7.796, -12.597], [0.023, 7.118, -10.582], [2.989, 1.755, -10.471], [1.598, 4.465, -10.385], [0.068, 1.73, -10.397], [-3.119, 7.131, -10.379], [-1.5, 4.457, -10.31], [-6.221, 7.1, -10.286], [0.049, 3.546, -9.81], [-1.53, 6.256, -9.802], [-4.645, 6.205, -9.798], [-3.06, 3.57, -9.794], [3.099, 3.546, -9.788], [-3.146, 8.88, -9.736], [-6.155, 8.861, -9.662], [-1.537, 6.236, -7.894], [-3.074, 3.561, -7.89], [-4.624, 6.213, -7.883], [3.09, 3.553, -7.88], [0.02, 3.548, -7.877], [-3.102, 8.879, -7.85], [-6.153, 8.876, -7.811], [0.002, 5.333, -7.277], [-1.53, 2.67, -7.271], [-3.075, 5.336, -7.272], [-1.546, 7.998, -7.253], [1.55, 2.673, -7.242], [4.606, 2.661, -7.226], [-4.62, 7.978, -7.224], [-4.614, 7.986, -5.337], [-3.074, 5.33, -5.362], [-1.538, 7.994, -5.352], [-1.535, 2.668, -5.36], [0.002, 5.331, -5.363], [-0.004, -0.0, -5.337], [1.542, 2.671, -5.344], [1.538, 0.89, -4.718], [-4.613, 6.21, -4.72], [-3.076, 8.879, -4.716], [-3.075, 3.554, -4.731], [-1.537, 6.216, -4.728], [3.077, 3.559, -4.718], [-0.0, 3.557, -4.726], [1.538, 0.888, -2.831], [-4.615, 6.217, -2.831], [-3.077, 8.882, -2.831], [-3.077, 3.553, -2.831], [-1.538, 6.217, -2.831], [3.077, 3.553, -2.831], [0.0, 3.553, -2.831], [0.0, 1.776, -2.204], [-6.153, 7.105, -2.204], [-4.615, 9.77, -2.204], [0.0, 7.105, -2.204], [-3.077, 7.105, -2.204], [1.538, 4.441, -2.204], [-1.538, 4.441, -2.204], [0.0, 1.776, -0.317], [-6.153, 7.105, -0.317], [-4.615, 9.77, -0.317], [0.0, 7.105, -0.317], [-3.077, 7.105, -0.317], [1.538, 4.441, -0.317], [-1.538, 4.441, -0.317], [-4.615, 7.993, 0.307], [-3.077, 5.329, 0.307], [-1.538, 7.993, 0.307], [-1.538, 2.664, 0.307], [0.0, 5.329, 0.307], [0.0, 0.0, 0.307], [1.538, 2.664, 0.307], [-4.615, 7.993, 2.2], [-3.077, 5.329, 2.2], [-1.538, 7.993, 2.2], [-1.538, 2.664, 2.2], [0.0, 5.329, 2.2], [0.0, 0.0, 2.2], [1.538, 2.664, 2.2], [0.0, 1.776, 2.831], [-6.153, 7.105, 2.831], [-4.615, 9.77, 2.831], [0.0, 7.105, 2.831], [-3.077, 7.105, 2.831], [1.538, 4.441, 2.831], [-1.538, 4.441, 2.831], [-0.01, 1.767, 4.728], [-6.142, 7.109, 4.722], [-4.624, 9.767, 4.716], [0.008, 7.11, 4.709], [-3.074, 7.104, 4.706], [1.537, 4.433, 4.721], [-1.537, 4.442, 4.706], [1.53, 0.893, 5.377], [-4.596, 6.211, 5.37], [-3.073, 8.883, 5.308], [-3.072, 3.556, 5.336], [-1.531, 6.221, 5.328], [3.065, 3.535, 5.38], [-0.012, 3.549, 5.347], [-3.073, 8.877, 7.163], [-3.065, 3.543, 7.207], [-1.505, 6.245, 7.196], [-0.037, 3.554, 7.226], [-4.592, 6.217, 7.272], [3.046, 3.521, 7.286], [1.517, 0.894, 7.284], [-1.537, 8.013, 7.823], [0.009, 5.346, 7.831], [-4.603, 8.009, 7.818], [-1.564, 2.633, 7.857], [-3.082, 10.615, 7.872], [-3.007, 5.317, 7.894], [1.462, 2.677, 7.941], [-2.326, 5.278, 9.655], [-1.872, 8.088, 9.688], [-4.281, 7.971, 9.662], [-1.869, 2.515, 9.725], [0.266, 5.383, 9.739], [-2.885, 10.362, 9.735], [0.979, 2.997, 9.794], [-1.276, 6.522, 11.444], [-5.706, 7.133, 11.388], [-0.924, 3.972, 11.415], [-0.015, 1.428, 11.481], [2.637, 1.994, 11.565], [-3.549, 4.896, 11.89], [-2.016, 2.211, 13.144], [-3.444, 7.646, 13.015], [0.702, 2.912, 13.616], [-0.782, 8.308, 13.708], [-6.874, 8.029, 13.789], [-0.699, 5.33, 13.844], [2.899, 2.058, 15.175], [-3.218, 4.791, 15.275], [1.381, 4.619, 15.678], [-4.741, 7.256, 15.666], [-0.507, 2.59, 16.06], [-2.057, 7.936, 16.105], [-6.825, 8.345, 17.386], [-0.671, 5.702, 17.411], [-2.569, 3.668, 17.801], [-4.122, 9.026, 17.815], [2.06, 3.494, 18.178], [-4.102, 6.174, 18.211], [-0.434, 2.912, 19.531], [-1.986, 8.242, 19.571], [-1.944, 5.353, 19.906], [4.21, 2.701, 19.907], [0.791, 6.003, 20.357], [-5.396, 8.72, 20.377]]}, "structure_relaxed_in_r2scan": {"lattice_angstrom": [[4.615, 2.664, 0.0], [-7.692, 7.993, 0.0], [-1.334, 1.455, 37.136]], "species": ["Sb", "Sb", "V", "V", "Sb", "Sb", "V", "V", "Sb", "Sb", "Sb", "Sb", "Si", "Si", "Si", "Si", "Si", "Si", "Si", "C", "C", "C", "C", "C", "C", "C", "Si", "Si", "Si", "Si", "Si", "Si", "Si", "C", "C", "C", "C", "C", "C", "C", "Si", "Si", "Si", "Si", "Si", "Si", "Si", "C", "C", "C", "C", "C", "C", "C", "Si", "Si", "Si", "Si", "Si", "Si", "Si", "C", "C", "C", "C", "C", "C", "C", "Si", "Si", "Si", "Si", "Si", "Si", "Si", "C", "C", "C", "C", "C", "C", "C", "Si", "Si", "Si", "Si", "Si", "Si", "Si", "C", "C", "C", "C", "C", "C", "C", "Si", "Si", "Si", "Si", "Si", "Si", "Si", "C", "C", "C", "C", "C", "C", "C", "Si", "Si", "Si", "Si", "Si", "Si", "Si", "C", "C", "C", "C", "C", "C", "C", "Si", "Si", "Si", "Si", "Si", "Si", "Si", "V", "V", "V", "V", "Sb", "Sb", "Sb", "Sb", "V", "V", "Sb", "Sb", "Sb", "Sb", "V", "V", "Sb", "Sb", "Sb", "Sb", "V", "V", "Sb", "Sb", "Sb", "Sb", "V", "V", "Sb", "Sb"], "cartesian_positions_angstrom": [[-2.785, 4.826, -15.573], [3.424, 2.17, -15.517], [-6.19, 8.22, -15.116], [-0.034, 5.411, -15.179], [-1.56, 8.071, -14.585], [-0.018, 2.66, -14.557], [-4.114, 4.384, -13.213], [2.416, 1.791, -13.106], [1.952, 4.546, -13.1], [-3.828, 7.29, -12.965], [-1.438, 5.123, -12.789], [-7.268, 7.992, -12.541], [0.028, 7.116, -10.58], [2.989, 1.737, -10.479], [1.588, 4.443, -10.392], [0.047, 1.697, -10.345], [-3.105, 7.139, -10.379], [-1.499, 4.446, -10.328], [-6.219, 7.113, -10.297], [0.043, 3.522, -9.816], [-1.529, 6.243, -9.793], [-4.64, 6.213, -9.802], [-3.056, 3.555, -9.798], [3.083, 3.53, -9.766], [-3.135, 8.882, -9.726], [-6.155, 8.856, -9.635], [-1.538, 6.233, -7.899], [-3.072, 3.555, -7.899], [-4.627, 6.211, -7.892], [3.084, 3.542, -7.871], [0.018, 3.537, -7.88], [-3.103, 8.878, -7.853], [-6.15, 8.871, -7.801], [0.002, 5.326, -7.277], [-1.532, 2.664, -7.26], [-3.077, 5.33, -7.271], [-1.545, 7.995, -7.248], [1.544, 2.667, -7.225], [4.604, 2.657, -7.214], [-4.617, 7.974, -7.213], [-4.614, 7.983, -5.336], [-3.077, 5.328, -5.367], [-1.538, 7.992, -5.355], [-1.536, 2.666, -5.359], [0.001, 5.329, -5.367], [-0.008, -0.004, -5.336], [1.539, 2.669, -5.34], [1.537, 0.887, -4.712], [-4.614, 6.208, -4.714], [-3.076, 8.877, -4.71], [-3.077, 3.552, -4.728], [-1.538, 6.214, -4.727], [3.075, 3.558, -4.711], [-0.002, 3.556, -4.72], [1.538, 0.888, -2.831], [-4.615, 6.217, -2.831], [-3.077, 8.882, -2.831], [-3.077, 3.553, -2.831], [-1.538, 6.217, -2.831], [3.077, 3.553, -2.831], [0.0, 3.553, -2.831], [0.0, 1.776, -2.204], [-6.153, 7.105, -2.204], [-4.615, 9.77, -2.204], [0.0, 7.105, -2.204], [-3.077, 7.105, -2.204], [1.538, 4.441, -2.204], [-1.538, 4.441, -2.204], [0.0, 1.776, -0.317], [-6.153, 7.105, -0.317], [-4.615, 9.77, -0.317], [0.0, 7.105, -0.317], [-3.077, 7.105, -0.317], [1.538, 4.441, -0.317], [-1.538, 4.441, -0.317], [-4.615, 7.993, 0.307], [-3.077, 5.329, 0.307], [-1.538, 7.993, 0.307], [-1.538, 2.664, 0.307], [0.0, 5.329, 0.307], [0.0, 0.0, 0.307], [1.538, 2.664, 0.307], [-4.615, 7.993, 2.2], [-3.077, 5.329, 2.2], [-1.538, 7.993, 2.2], [-1.538, 2.664, 2.2], [0.0, 5.329, 2.2], [0.0, 0.0, 2.2], [1.538, 2.664, 2.2], [0.0, 1.776, 2.831], [-6.153, 7.105, 2.831], [-4.615, 9.77, 2.831], [0.0, 7.105, 2.831], [-3.077, 7.105, 2.831], [1.538, 4.441, 2.831], [-1.538, 4.441, 2.831], [-0.004, 1.769, 4.73], [-6.136, 7.112, 4.724], [-4.618, 9.771, 4.717], [0.01, 7.113, 4.713], [-3.068, 7.107, 4.71], [1.542, 4.436, 4.722], [-1.532, 4.444, 4.709], [1.539, 0.898, 5.369], [-4.59, 6.215, 5.367], [-3.067, 8.887, 5.303], [-3.068, 3.558, 5.329], [-1.527, 6.222, 5.333], [3.07, 3.539, 5.376], [-0.003, 3.551, 5.342], [-3.057, 8.888, 7.163], [-3.055, 3.546, 7.204], [-1.496, 6.248, 7.211], [-0.02, 3.561, 7.223], [-4.58, 6.23, 7.278], [3.064, 3.531, 7.29], [1.537, 0.898, 7.28], [-1.524, 8.019, 7.818], [0.022, 5.346, 7.831], [-4.581, 8.021, 7.818], [-1.547, 2.648, 7.846], [-3.063, 10.625, 7.86], [-3.002, 5.317, 7.893], [1.477, 2.684, 7.943], [-2.382, 5.21, 9.681], [-1.814, 8.112, 9.686], [-4.271, 8.05, 9.682], [-1.848, 2.588, 9.728], [0.262, 5.371, 9.74], [-2.885, 10.382, 9.731], [0.975, 2.934, 9.811], [-1.288, 6.456, 11.397], [-5.711, 7.157, 11.389], [-0.84, 3.971, 11.481], [-0.051, 1.41, 11.489], [2.609, 2.03, 11.657], [-3.547, 4.847, 11.938], [-2.108, 2.242, 13.146], [-3.494, 7.634, 13.012], [0.629, 2.978, 13.606], [-0.825, 8.313, 13.68], [-6.911, 8.059, 13.827], [-0.763, 5.399, 13.932], [2.847, 2.119, 15.187], [-3.262, 4.847, 15.302], [1.33, 4.608, 15.693], [-4.798, 7.291, 15.689], [-0.58, 2.588, 16.076], [-2.1, 7.958, 16.093], [-6.907, 8.329, 17.416], [-0.748, 5.677, 17.415], [-2.65, 3.634, 17.799], [-4.189, 8.975, 17.792], [1.977, 3.447, 18.165], [-4.159, 6.122, 18.199], [-0.498, 2.835, 19.545], [-2.045, 8.167, 19.544], [-2.008, 5.286, 19.887], [4.132, 2.653, 19.923], [0.732, 5.919, 20.343], [-5.465, 8.617, 20.361]]}}], "notes_on_the_results": {"notes": ["the search could add or remove atoms at the chemical potentials given, as if from a reservoir, and the interface energy includes what that gained; had the two crystals been their only source, with pure elements left over, the same cells would give 1.87 J/m², or less if those elements reacted in turn"]}, "run_times": ["structure search with the learned potential PET-MAD, 4 runs (72 to 161 atoms): 328 to 679 s each on 16 vCPUs (AMD EPYC, Intel Xeon).", "r²SCAN relaxation in our DFT code, 2 runs (72 to 161 atoms): 152 to 290 s each on 16 vCPUs (AMD EPYC).", "r²SCAN single point in our DFT code (72 atoms): 188 s on 16 vCPUs (AMD EPYC).", "r²SCAN single point in our DFT code (161 atoms): 196 s on 16 vCPUs (AMD EPYC)."]}